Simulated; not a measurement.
{"material": "amorphous SiO₂/largely crystalline HfO₂ with an oxide layer of 75% V and 25% La", "family": "dipole layers between amorphous silica and largely crystalline hafnia", "design": {"dopant": "La", "codopant": "V", "share": 75}, "added_cations_1e14_per_cm2": {"La": 1.81, "V": 5.44}, "method": "Learned potentials made this structure. NEP89 quenched the two films, and PET-MAD relaxed them, and then, with every mass set to 25 u, melted the middle of the stack at 5000 K, held it at 3200 K for 4.5 ps, cooled it to 1400 K in 9 ps and then to 100 K, and relaxed it. r²SCAN at 500 eV (PAW, Γ point, dipole correction) then relaxed it for up to 12 steps, towards 0.12 eV/Å. Atoms tagged 0 stayed where the potentials put them, and those tagged 2 moved as one body. The undoped stacks' and crystalline oxides' values were calculated beforehand in the DFT code, with the same PAW files. A threshold shift is the vacuum step of a blank, which is the same stack with a layer of HfO₂, less this stack's.", "check_against_measurements": "This method missed its check: for six elements, differences between mean shifts were 0.32 V off, where 0.25 was allowed and predicting no change gives 0.44. That supports a large change's direction, and not its size. The other quantities are unchecked. No measured shift was compared for V.", "limits": "There is no silicon channel, gate metal or fixed charge, and the layer was put at the interface by hand. The potentials have no explicit long-range electrostatics. PET-MAD's energies favour large dipoles more than r²SCAN's do, so it probably exaggerates differences between layers. The slab's free faces can set its gap. The melt's height is fixed by an assumed volume for each oxide, which the added thickness mostly repeats.", "note": "This is one small glass. Its step scatters from glass to glass by 0.6 to 1.2 V, depending on the layer, so only the mean of many is a prediction. A state's shares are as the DFT code divides it among the atoms, and another division would give other shares.", "zero_of_the_shifts": "The blank only adds HfO₂ to HfO₂, which should shift nothing, yet its vacuum step lies 0.26 ± 0.05 V from that of the stack with no layer, for an unknown cause. So the zero of these shifts is unsure by about that much, and those from the blank were mostly more negative than the measured ones.", "threshold_shift_of_all_cells_V": {"mean": -0.343, "standard_error": 0.073, "cells": 127, "mean_from_the_stack_with_no_layer": -0.077}, "r2SCAN": {"vacuum_step_hafnia_less_silica_eV": -0.937, "slab_gap_eV": 1.628, "highest_filled_state_shares": {"O": 0.95, "Si": 0.0, "Hf": 0.05, "V": 0.0, "La": 0.0}, "lowest_empty_state_shares": {"O": 0.27, "Si": 0.0, "Hf": 0.01, "V": 0.71, "La": 0.0}, "threshold_shift_V": -0.293, "largest_force_left_eV_per_angstrom": 0.108, "dopants": {"La": {"effective_coordination_number": 4.83, "oxygen_bond_angstrom": 2.41, "share_of_its_oxygens_on_Si": 0.2, "share_of_its_oxygens_on_Hf": 0.5}, "V": {"effective_coordination_number": 3.84, "oxygen_bond_angstrom": 1.707, "share_of_its_oxygens_on_Si": 0.14, "share_of_its_oxygens_on_Hf": 0.64}}, "Si_O_Si_bridges": 45, "oxygens_on_one_Si": 6, "O_O_bonds": 0}, "structure_from_the_learned_potentials": {"cell_angstrom": [10.5, 10.5, 30.0], "elements": "O Si O O Si Si O O O O O Si O Si O Si O O Si O O O O Si Si O Si O Si O Si O O O Si Si O O Si O O O Si O Si O Si Si Si O O O Si Si O O O Si O O O O O O O Si O O O O O O O O O Hf Hf O O O O O O O O Hf O O O O O O O Hf O O O O O O Hf Hf O O O O Hf O Hf Hf O O O Hf Hf O O O O Hf O O O Hf O Hf O O O Hf Hf Hf O Hf O Hf O Hf Hf Hf Hf O O Hf V O O V O V O O La V O La O O O O O O O V O O O V O O", "tags": "10000011001001100010110110111100101010111001000100110000111000100000101021221112222212211222121221111221111112211112122111212222222222111122111111111111111111111111111111", "positions_angstrom": [[8.312, 9.492, 9.665], [5.124, 1.172, 6.256], [5.323, 3.706, 8.594], [8.865, 1.651, 5.959], [7.66, 2.62, 6.478], [10.136, 1.412, 6.929], [7.768, 8.025, 11.769], [3.748, 0.481, 10.35], [8.237, 4.099, 6.225], [4.528, 6.225, 8.6], [10.346, 7.28, 18.743], [8.641, 9.618, 8.086], [7.549, 8.554, 5.234], [4.12, 2.584, 13.156], [0.127, 0.816, 12.203], [0.167, 6.698, 8.62], [8.772, 8.165, 7.384], [3.753, 8.69, 9.061], [2.833, 9.995, 9.46], [9.89, 0.076, 7.807], [9.209, 1.849, 10.35], [4.758, 1.116, 12.657], [0.75, 8.021, 7.824], [9.105, 7.742, 12.701], [0.858, 9.892, 11.882], [2.434, 0.303, 8.12], [7.124, 8.835, 10.556], [7.826, 10.373, 16.138], [2.181, 3.796, 10.953], [1.27, 4.997, 11.587], [5.025, 7.752, 8.644], [9.002, 6.321, 5.415], [6.022, 1.789, 10.334], [10.246, 2.674, 7.958], [9.113, 1.443, 11.937], [6.013, 2.256, 8.791], [10.358, 8.675, 12.223], [3.163, 4.462, 7.197], [10.175, 2.923, 9.609], [2.97, 3.017, 12.115], [5.978, 9.809, 11.21], [3.552, 1.296, 5.876], [1.809, 5.321, 6.894], [2.151, 9.754, 12.893], [9.44, 5.14, 6.444], [1.423, 5.681, 8.447], [2.34, 0.419, 6.51], [10.307, 5.557, 11.145], [8.935, 7.883, 5.775], [7.305, 10.165, 7.361], [1.504, 9.721, 10.379], [8.564, 2.797, 12.774], [4.047, 4.688, 8.589], [1.264, 8.144, 6.275], [5.156, 1.198, 7.894], [0.493, 4.634, 6.174], [6.265, 7.821, 9.658], [5.125, 0.682, 11.126], [1.209, 2.781, 10.139], [9.471, 5.82, 7.921], [0.996, 1.225, 6.104], [10.416, 8.448, 5.371], [9.516, 6.162, 12.428], [2.024, 6.709, 6.028], [6.22, 2.295, 5.766], [6.49, 9.203, 6.313], [7.465, 2.416, 8.082], [5.609, 8.139, 7.169], [10.378, 6.886, 10.172], [2.268, 9.375, 5.987], [9.658, 4.368, 10.219], [5.518, 10.246, 5.578], [4.39, 4.985, 24.716], [3.302, 1.589, 20.442], [6.875, 10.234, 22.948], [8.35, 3.234, 24.335], [4.251, 6.803, 20.658], [5.57, 8.646, 21.119], [4.079, 10.182, 18.584], [1.625, 3.231, 22.949], [4.392, 8.483, 24.712], [6.872, 3.235, 22.953], [9.597, 3.243, 22.748], [4.393, 1.484, 24.713], [2.452, 7.521, 14.727], [5.76, 4.985, 23.243], [4.35, 10.236, 22.756], [3.119, 8.453, 20.359], [7.428, 7.809, 16.903], [1.625, 6.731, 22.952], [1.95, 1.479, 24.763], [9.645, 1.486, 24.701], [8.592, 1.356, 20.81], [0.511, 4.981, 23.234], [8.078, 3.776, 19.665], [7.204, 8.485, 24.764], [1.95, 4.979, 24.764], [0.705, 1.804, 21.019], [0.561, 8.236, 21.05], [5.831, 0.991, 21.054], [1.617, 1.608, 19.269], [0.514, 8.48, 23.232], [4.346, 6.736, 22.757], [5.558, 5.022, 21.069], [4.581, 4.347, 16.303], [8.089, 6.47, 19.307], [6.329, 3.325, 16.626], [3.045, 5.268, 20.465], [6.686, 5.021, 19.369], [0.515, 1.48, 23.232], [7.205, 1.483, 24.763], [0.679, 2.8, 16.125], [8.291, 2.607, 16.805], [7.582, 10.26, 20.827], [3.99, 3.545, 20.178], [1.95, 8.482, 24.763], [7.114, 10.023, 18.822], [6.874, 6.734, 22.953], [1.627, 10.232, 22.946], [9.526, 6.945, 20.692], [5.375, 9.284, 16.544], [5.436, 3.509, 18.749], [9.643, 4.986, 24.709], [9.583, 3.08, 20.67], [9.645, 8.482, 24.704], [8.351, 6.732, 24.336], [4.345, 3.239, 22.758], [9.598, 6.735, 22.747], [7.203, 4.984, 24.766], [3.096, 3.23, 24.342], [8.351, 10.232, 24.333], [5.762, 1.483, 23.241], [9.601, 10.235, 22.747], [3.097, 10.23, 24.339], [8.358, 8.488, 21.032], [8.916, 6.567, 17.475], [5.232, 1.501, 16.881], [2.78, 3.314, 16.399], [3.097, 6.73, 24.342], [5.763, 8.484, 23.241], [4.332, 10.254, 20.656], [8.544, 8.141, 14.133], [10.349, 5.017, 21.066], [1.431, 8.44, 19.26], [3.146, 9.038, 14.136], [1.117, 10.26, 18.837], [3.254, 10.061, 15.456], [4.051, 0.326, 17.028], [10.482, 7.195, 16.128], [9.866, 3.15, 17.128], [1.979, 5.212, 16.121], [5.161, 6.588, 18.875], [6.927, 9.768, 13.933], [6.979, 9.484, 17.214], [7.165, 4.389, 14.839], [5.139, 6.67, 16.684], [3.474, 2.568, 14.622], [6.996, 5.198, 17.288], [5.47, 3.527, 12.922], [10.398, 2.627, 18.721], [2.687, 3.331, 18.547], [8.065, 0.331, 12.365], [2.643, 1.304, 17.15], [7.05, 3.187, 13.698], [2.406, 7.547, 17.508], [9.786, 4.826, 17.157], [3.283, 4.389, 9.961], [1.612, 6.857, 16.145], [6.633, 1.95, 14.724], [4.679, 8.645, 13.674]]}, "structure_after_r2SCAN": {"cell_angstrom": [10.5, 10.5, 30.0], "elements": "O Si O O Si Si O O O O O Si O Si O Si O O Si O O O O Si Si O Si O Si O Si O O O Si Si O O Si O O O Si O Si O Si Si Si O O O Si Si O O O Si O O O O O O O Si O O O O O O O O O Hf Hf O O O O O O O O Hf O O O O O O O Hf O O O O O O Hf Hf O O O O Hf O Hf Hf O O O Hf Hf O O O O Hf O O O Hf O Hf O O O Hf Hf Hf O Hf O Hf O Hf Hf Hf Hf O O Hf V O O V O V O O La V O La O O O O O O O V O O O V O O", "tags": "10000011001001100010110110111100101010111001000100110000111000100000101021221112222212211222121221111221111112211112122111212222222222111122111111111111111111111111111111", "positions_angstrom": [[8.372, 9.453, 9.658], [5.124, 1.172, 6.256], [5.323, 3.706, 8.594], [8.865, 1.651, 5.959], [7.66, 2.62, 6.478], [10.136, 1.412, 6.929], [7.888, 7.912, 11.685], [3.827, 0.459, 10.344], [8.237, 4.099, 6.225], [4.528, 6.225, 8.6], [11.235, 6.839, 18.745], [8.641, 9.618, 8.086], [7.549, 8.554, 5.234], [4.406, 2.541, 13.118], [0.338, 0.673, 12.268], [0.167, 6.698, 8.62], [8.772, 8.165, 7.384], [3.753, 8.69, 9.061], [2.868, 9.997, 9.465], [9.89, 0.076, 7.807], [9.414, 1.704, 10.352], [4.935, 1.051, 12.622], [0.75, 8.021, 7.824], [9.169, 7.619, 12.675], [1.025, 9.721, 11.972], [2.434, 0.303, 8.12], [7.2, 8.757, 10.531], [8.504, 10.035, 16.077], [2.297, 3.746, 11.004], [1.336, 4.91, 11.631], [5.025, 7.752, 8.644], [9.002, 6.321, 5.415], [6.082, 1.783, 10.32], [10.246, 2.674, 7.958], [9.347, 1.301, 11.94], [6.013, 2.256, 8.791], [10.465, 8.543, 12.286], [3.163, 4.462, 7.197], [10.299, 2.846, 9.618], [3.201, 3.043, 12.15], [6.119, 9.796, 11.151], [3.552, 1.296, 5.876], [1.809, 5.321, 6.894], [2.311, 9.5, 12.983], [9.44, 5.14, 6.444], [1.423, 5.681, 8.447], [2.34, 0.419, 6.51], [10.384, 5.466, 11.145], [8.935, 7.883, 5.775], [7.305, 10.165, 7.361], [1.606, 9.637, 10.436], [8.888, 2.705, 12.736], [4.047, 4.688, 8.589], [1.264, 8.144, 6.275], [5.156, 1.198, 7.894], [0.493, 4.634, 6.174], [6.284, 7.79, 9.636], [5.233, 0.627, 11.084], [1.342, 2.725, 10.16], [9.471, 5.82, 7.921], [0.996, 1.225, 6.104], [10.416, 8.448, 5.371], [9.57, 6.036, 12.425], [2.024, 6.709, 6.028], [6.22, 2.295, 5.766], [6.49, 9.203, 6.313], [7.465, 2.416, 8.082], [5.609, 8.139, 7.169], [10.422, 6.813, 10.189], [2.268, 9.375, 5.987], [9.751, 4.277, 10.213], [5.518, 10.246, 5.578], [5.31, 4.511, 24.713], [4.181, 1.111, 20.454], [7.795, 9.76, 22.946], [9.27, 2.76, 24.332], [5.184, 6.352, 20.652], [6.48, 8.186, 21.11], [4.874, 9.754, 18.548], [2.545, 2.757, 22.947], [5.312, 8.009, 24.71], [7.792, 2.761, 22.95], [10.517, 2.768, 22.745], [5.313, 1.01, 24.71], [3.112, 7.22, 14.651], [6.68, 4.511, 23.24], [5.27, 9.762, 22.753], [4.038, 7.98, 20.316], [8.304, 7.425, 16.96], [2.545, 6.256, 22.949], [2.87, 1.005, 24.76], [10.565, 1.012, 24.699], [9.464, 0.881, 20.856], [1.431, 4.507, 23.232], [8.968, 3.276, 19.595], [8.124, 8.011, 24.761], [2.869, 4.504, 24.762], [1.59, 1.359, 21.025], [1.486, 7.754, 21.06], [6.713, 0.515, 21.042], [2.483, 1.157, 19.289], [1.434, 8.006, 23.229], [5.266, 6.262, 22.754], [6.484, 4.548, 21.064], [5.331, 3.918, 16.399], [8.976, 5.987, 19.346], [7.072, 2.896, 16.671], [3.975, 4.812, 20.49], [7.582, 4.543, 19.358], [1.435, 1.006, 23.229], [8.125, 1.009, 24.76], [1.414, 2.399, 16.131], [9.052, 2.244, 16.707], [8.459, 9.777, 20.804], [4.884, 3.079, 20.219], [2.87, 8.008, 24.76], [7.928, 9.61, 18.787], [7.794, 6.26, 22.95], [2.547, 9.757, 22.944], [10.442, 6.472, 20.697], [6.16, 8.814, 16.462], [6.309, 3.022, 18.742], [10.563, 4.512, 24.706], [10.445, 2.6, 20.666], [10.565, 8.008, 24.701], [9.271, 6.258, 24.333], [5.265, 2.765, 22.755], [10.517, 6.261, 22.744], [8.123, 4.51, 24.763], [4.015, 2.756, 24.339], [9.271, 9.758, 24.33], [6.682, 1.009, 23.238], [10.52, 9.76, 22.744], [4.017, 9.756, 24.336], [9.28, 8.032, 21.013], [9.774, 6.153, 17.517], [6.016, 1.019, 16.84], [3.484, 3.012, 16.488], [4.017, 6.256, 24.339], [6.683, 8.01, 23.238], [5.21, 9.795, 20.658], [8.547, 7.964, 14.097], [11.234, 4.533, 21.054], [2.314, 8.001, 19.269], [3.574, 8.806, 14.008], [1.969, 9.81, 18.87], [4.017, 9.748, 15.342], [4.782, -0.097, 16.998], [11.219, 6.859, 16.104], [10.632, 2.716, 17.156], [2.734, 4.889, 16.146], [6.052, 6.119, 18.852], [7.101, 9.741, 14.002], [7.765, 9.083, 17.172], [7.635, 4.272, 14.795], [6.072, 6.228, 16.642], [3.909, 2.43, 14.623], [7.855, 4.757, 17.283], [5.793, 3.437, 12.937], [11.238, 2.124, 18.705], [3.53, 2.909, 18.622], [8.252, 0.243, 12.382], [3.418, 0.924, 17.149], [7.403, 3.106, 13.659], [3.19, 7.244, 17.419], [10.625, 4.396, 17.241], [3.32, 4.411, 9.979], [2.361, 6.538, 16.102], [7.093, 1.825, 14.702], [4.979, 8.511, 13.244]]}, "run_times": ["melt and quench of 2 cells with the learned potential PET-MAD, 64 runs (170 atoms): 3,049 to 9,246 s each on 4 vCPUs (AMD EPYC).", "r²SCAN relaxation, 128 runs (170 atoms): 120 to 1,245 s each on 16 vCPUs (AMD EPYC, Intel Xeon).", "HSE06 single point, 4 runs (170 atoms): 857 to 1,393 s each on 16 vCPUs (AMD EPYC, Intel Xeon)."]}